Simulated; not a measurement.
{"material": "amorphous Si₇₂Ca₁₇Y₁₁ oxynitride with 33% N", "nominal_atomic_percent": {"Ca": 6.74, "N": 19.92, "O": 40.45, "Si": 28.53, "Y": 4.36}, "how_its_cells_were_made": "The learned potential PET-MAD-S 1.6 cooled 6 melts of about 100 atoms (starting temperature 3900 to 4400 K) at 86 to 96 K/ps, with its pressure corrected to DFT's, to 45% of their starting temperature, and then to 300 K in a few ps. VASP, in r²SCAN+rVV10 without spin, then relaxed each glass's atoms and volume at 0 K. Springs kept the hot anions from pairing. So fast a quench leaves more disorder than a real glass has, and the composition may really crystallise or unmix.", "cell": "Number 3 of 5. One cell's values scatter about the glass's.", "atoms_in_the_cell": {"Ca": 7, "N": 21, "O": 41, "Si": 29, "Y": 5}, "structure": {"method": "A learned potential's quench, last relaxed in r²SCAN+rVV10 by our DFT code.", "cubic_cell_side_angstrom": 11.212, "positions_angstrom": {"Ca": [[6.34, 4.66, 4.05], [5.48, 5.93, 0.87], [5.73, 10.52, 2.66], [8.65, 7.41, 1.53], [2.83, 0.84, 8.76], [10.82, 2.11, 10.44], [1.98, 8.93, 0.7]], "N": [[4.27, 0.86, 4.04], [11.02, 11.13, 6.42], [3.87, 0.77, 6.67], [10.77, 5.26, 6.58], [7.21, 6.81, 7.78], [2.42, 2.91, 3.32], [6.42, 1.89, 6.05], [6.84, 7.35, 10.76], [5.7, 10.04, 0.26], [0.0, 4.21, 3.86], [5.1, 8.95, 9.22], [0.13, 2.16, 1.68], [3.8, 8.38, 6.81], [1.79, 10.12, 7.69], [10.99, 2.83, 6.28], [1.09, 7.68, 6.39], [10.44, 9.67, 9.1], [7.49, 2.49, 8.71], [0.36, 1.26, 4.07], [5.14, 8.42, 4.23], [7.43, 9.44, 6.39]], "O": [[3.86, 5.17, 3.52], [5.05, 0.29, 9.24], [5.82, 3.97, 1.97], [6.65, 6.52, 2.73], [7.76, 2.87, 3.8], [2.24, 0.39, 2.37], [1.5, 9.36, 4.21], [4.41, 3.3, 5.17], [9.96, 8.93, 2.9], [2.6, 7.78, 8.9], [10.01, 5.76, 2.0], [3.65, 7.19, 1.66], [7.1, 0.23, 4.1], [0.24, 10.54, 1.45], [9.2, 7.33, 9.78], [9.27, 0.19, 2.42], [9.2, 9.51, 0.42], [7.64, 9.84, 9.61], [8.78, 3.1, 11.09], [8.39, 3.76, 6.56], [4.72, 6.25, 8.51], [1.54, 5.88, 2.37], [2.07, 4.5, 5.52], [7.53, 7.1, 5.06], [0.28, 7.96, 11.05], [2.99, 10.46, 10.58], [9.55, 7.71, 6.62], [5.98, 4.28, 7.26], [5.58, 2.87, 10.75], [2.79, 7.17, 4.4], [0.55, 0.9, 8.91], [0.12, 6.91, 4.13], [7.72, 5.08, 9.75], [9.85, 3.75, 8.79], [7.43, 8.97, 3.06], [6.77, 1.51, 1.37], [9.03, 1.16, 5.32], [0.1, 7.02, 8.56], [9.13, 0.58, 10.44], [4.17, 1.86, 1.47], [5.07, 6.23, 5.91]], "Si": [[7.89, 7.85, 6.52], [7.03, 3.03, 7.22], [9.91, 10.06, 1.8], [5.57, 2.64, 1.12], [9.91, 3.87, 7.15], [8.36, 3.61, 9.61], [2.12, 8.53, 7.48], [0.7, 2.82, 3.16], [4.69, 1.65, 5.5], [4.16, 7.77, 8.47], [1.25, 7.9, 4.73], [4.29, 7.6, 5.35], [3.15, 3.97, 4.41], [7.54, 1.6, 4.78], [5.81, 5.87, 7.35], [9.17, 10.23, 10.12], [7.74, 6.68, 9.48], [6.44, 8.93, 10.41], [10.9, 6.9, 7.0], [0.44, 4.25, 5.53], [10.65, 1.3, 5.58], [3.36, 1.52, 2.82], [3.0, 6.4, 2.85], [6.63, 7.77, 3.79], [10.7, 8.0, 9.69], [0.61, 0.64, 2.36], [0.01, 5.72, 2.99], [4.53, 10.3, 10.27], [0.23, 10.75, 8.04]], "Y": [[8.74, 10.05, 4.59], [5.58, 10.39, 7.2], [8.77, 2.28, 1.93], [6.85, 1.08, 10.34], [2.09, 11.08, 5.44]]}}, "density": {"method": "The volume that VASP's r²SCAN+rVV10 gave after the learned potential's quench.", "known_error": "It was 4% from the measured density (root mean square) in 45 oxide glasses and dense films.", "g_per_cm3": 2.93}, "thermal_conductivity": {"method": "Calculated by the harmonic theory of Allen and Feldman, in r²SCAN+rVV10 without spin, by our plane-wave PAW DFT code. That relaxed the cell's atoms again at its volume, to 0.003 eV/Å, and found its force constants by perturbation theory, at 500 eV and Γ. They were interpolated to 4×4×4 wavevectors, with the long-ranged forces of the Born charges. A mode's diffusivity sums its couplings to the others by the heat flux, and we gave that sum's delta function a Gaussian's standard deviation of 1.4 meV, which is four spacings of the lower half of the modes. The modes have Bose–Einstein statistics, and the structure is frozen at every temperature. Anharmonicity, the long free paths of sound waves, any electrons' heat and a film's interfaces are left out.", "known_error": "It usually reads low, and it failed its check on films. For about 55 bulk oxide glasses at room temperature, it gave a median 0.8 of the measured value, and 0.65 to 1.1 for eight in ten. About a quarter of those were measured as diffusivities, which we multiplied by our own heat capacities. For 19 oxide and nitride films the median was 0.8 too, but that range was 0.5 to 1.6, and it predicted the changes between one laboratory's films no better than assuming none. In–Zn and In–Ga–Zn oxides read 0.45 to 0.75, and no oxide of Hf or Zr could be checked. Other temperatures are nearly unchecked, and the cold values can be much lower still, as Si₃N₄'s was at 100 K.", "at_300_k_w_per_m_k": 0.734, "along_x_y_and_z_at_300_k_w_per_m_k": [0.872, 0.726, 0.605], "by_temperature_w_per_m_k": {"100 K": 0.357, "150 K": 0.503, "200 K": 0.605, "250 K": 0.679, "300 K": 0.734, "400 K": 0.81, "500 K": 0.857, "600 K": 0.888}}, "dielectric_response": {"method": "Perturbation theory in r²SCAN+rVV10 by our DFT code, on a shifted 2×2×2 mesh, with the ions' part from the harmonic modes at Γ. One soft mode can dominate that part in a cell.", "known_error": "These weren't themselves checked against measurements. In 356 oxide cells both constants were a median 2% above those of a method in VASP, whose static constant erred by about 25% against measured oxides. That one was 1.6 to 1.8 times too high for five of nine films with much La or Zr, and only 0.4 to 0.6 of the four highest measured constants, those of Nb₂O₅, SrTa₂O₆, LaLuO₃ and a bismuth borate.", "electronic_dielectric_constant": 3.01, "static_dielectric_constant": 8.11, "mean_born_charges_e": {"Ca": 2.42, "N": -2.2, "O": -1.87, "Si": 3.05, "Y": 3.4}}, "notes_on_the_results": {"remarks": ["One melt gave no relaxation. The relaxation stalled."]}, "run_times": ["r²SCAN+rVV10 relaxation, perturbation theory with a field and Allen–Feldman sums in our DFT code (103 atoms): 474 s on 16 vCPUs (AMD EPYC)."]}